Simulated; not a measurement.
{"formula": "DyAlO3", "space_group": "Pnma", "property": "effective masses", "method": {"name": "r²SCAN without spin–orbit coupling or phonons, as the bare bands' conductivity masses, averaged over each edge's carriers at 300 K", "program": "Our DFT code and BoltzTraP2 26.3.1", "known_error": "We have no test with 4f electrons in the core, and in our tests against HSE06 with spin–orbit coupling, r²SCAN's mean masses were 8% off for the electrons of 12 semiconductors and 13% off for the holes of nine, which were mostly too light."}, "notes": ["A carrier's mass is the harmonic mean over directions.", "The distance to the next band is the least at one k-point, among the states within 0.1 eV of the edge.", "Real 4f levels, which are left out, can lie within the gap, and then take the place of a band edge.", "Coordinates of k are in the reciprocal axes of the conventional cell.", "The remaining notes are on the crystal's structure and ground state.", "Dy is calculated as trivalent, with its 4f electrons held in the core, so their moment and levels are left out. Its PAW file is pslibrary's, regenerated with an added f projector that was set by agreement with VASP.", "The gap in r²SCAN is usually too narrow, but the 4f levels that are left out, above all Pr's and Tb's, can really lie inside a wide gap, and make the real one narrower still."], "caution": "The crystal's structure or ground state is in some doubt; see the notes after the results.", "values": {"electron_mass_mₑ": 1.8, "electron_masses_by_direction_mₑ": {"along a": 1.0, "along b": 2.2, "along c": 4.3}, "electron_density_of_states_mass_mₑ": 3.0, "effective_density_of_conduction_states_at_300_K_per_cm3": 1.3e+20, "conduction_bottom_at": "near k = (0, 0, 0.14)", "distance_to_the_next_conduction_band_eV": 0.16, "hole_mass_mₑ": 2.3, "hole_masses_by_direction_mₑ": {"along a": 1.8, "along b": 2.1, "along c": 3.9}, "hole_density_of_states_mass_mₑ": 3.4, "effective_density_of_valence_states_at_300_K_per_cm3": 1.5e+20, "valence_top_at": "Γ", "distance_to_the_next_valence_band_eV": 0.0}, "structure": {"cell": {"a": 5.319, "b": 7.371, "c": 5.171}, "sites": [["Dy", "4c", 0.0531, 0.25, 0.4874], ["Al", "4a", 0, 0, 0], ["O", "4c", 0.4786, 0.25, 0.5844], ["O", "8d", 0.207, 0.5446, 0.7069]], "relaxed_in": "r²SCAN", "starting_structure": "a calculated one from the Materials Project"}, "ground_state": {"method": "r²SCAN", "program": "our DFT code", "energy_above_hull_meV_per_atom": 0, "magnetic_order_without_4f_moments": "none"}, "notes_on_the_results": {"notes": ["The conduction band comes within 0.02 eV of its bottom at Γ too.", "The remaining notes are on the crystal's structure and ground state.", "Learned potentials relaxed some other structures of this formula and put them higher, and DFT didn't calculate them, so one may still be lower."]}, "run_times": {"this_property": ["Our DFT code, r²SCAN single point with band energies, 6 runs (20 atoms, 54 k-points): from 7 s (bands at 60 k-points) to 20 s (bands at 320 k-points) on 16 vCPUs (AMD EPYC), summing to 74 s.", "Our DFT code, r²SCAN single point with band energies (20 atoms, 54 k-points, bands at 1 k-point): 9 s on 4 vCPUs (AMD EPYC).", "BoltzTraP2, band interpolation and Boltzmann transport (20 atoms, 10 bands, 602 irreducible k-points): 25 s on 4 vCPUs (AMD EPYC).", "Together these used 22 vCPU-minutes."]}}